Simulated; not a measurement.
{"material": "amorphous SiO₂/largely crystalline HfO₂ with an oxide layer of 75% Dy and 25% B", "family": "dipole layers between amorphous silica and largely crystalline hafnia", "design": {"dopant": "Dy", "codopant": "B", "share": 25}, "added_cations_1e14_per_cm2": {"B": 1.81, "Dy": 5.44}, "method": "Learned potentials made this structure. NEP89 quenched the two films, and PET-MAD relaxed them, and then, with every mass set to 25 u, melted the middle of the stack at 5000 K, held it at 3200 K for 4.5 ps, cooled it to 1400 K in 9 ps and then to 100 K, and relaxed it. r²SCAN in our DFT code at 500 eV (PAW, Γ point, dipole correction) then relaxed it for up to 12 steps, towards 0.12 eV/Å. Atoms tagged 0 stayed where the potentials put them, and those tagged 2 moved as one body. The undoped stacks' and crystalline oxides' values were calculated beforehand in our DFT code, with the same PAW files. A threshold shift is the vacuum step of a blank, which is the same stack with a layer of HfO₂, less this stack's. The learned potential is poor for open 4f shells, so it melted Y in place of Dy, and only the DFT relaxation tells the two apart. There Dy is trivalent, with its 4f electrons held in the core, so their levels are left out of the gap.", "check_against_measurements": "This method missed its check: for six elements, differences between mean shifts were 0.32 V off, where 0.25 was allowed and predicting no change gives 0.44. That supports a large change's direction, and not its size. The other quantities are unchecked. No measured shift was compared for B. Measured with Dy alone, in other stacks: about −0.25 V from a 1 nm cap, of which an unknown share reached the interface (Van Elshocht et al., Journal of Vacuum Science and Technology B 27, 209, 2009).", "limits": "There is no silicon channel, gate metal or fixed charge, and the layer was put at the interface by hand. The potentials have no explicit long-range electrostatics. PET-MAD's energies favour large dipoles more than r²SCAN's do, so it probably exaggerates differences between layers. The slab's free faces can set its gap. The melt's height is fixed by an assumed volume for each oxide, which the added thickness mostly repeats.", "note": "This is one small glass. Its step scatters from glass to glass by 0.6 to 1.2 V, depending on the layer, so only the mean of many is a prediction. A state's shares are as our DFT code divides it among the atoms, and another division would give other shares.", "caution": "Some of these results are doubtful; see the notes after them.", "zero_of_the_shifts": "The blank only adds HfO₂ to HfO₂, which should shift nothing, yet its vacuum step lies 0.26 ± 0.05 V from that of the stack with no layer, for an unknown cause. So the zero of these shifts is unsure by about that much, and those from the blank were mostly more negative than the measured ones. This layer's mean shift is negative from the blank and positive from the stack with no layer, so the calculation doesn't show which way it moves a threshold.", "threshold_shift_of_all_cells_V": {"mean": -0.259, "standard_error": 0.069, "cells": 128, "mean_from_the_stack_with_no_layer": 0.006}, "r2SCAN": {"vacuum_step_hafnia_less_silica_eV": -0.231, "slab_gap_eV": 4.162, "highest_filled_state_shares": {"Si": 0.0, "O": 0.95, "Hf": 0.05, "Dy": 0.0, "B": 0.0}, "lowest_empty_state_shares": {"Si": 0.08, "O": 0.55, "Hf": 0.27, "Dy": 0.08, "B": 0.02}, "threshold_shift_V": -1.552, "largest_force_left_eV_per_angstrom": 0.117, "dopants": {"B": {"effective_coordination_number": 2.89, "oxygen_bond_angstrom": 1.368, "share_of_its_oxygens_on_Si": 0.0, "share_of_its_oxygens_on_Hf": 0.67}, "Dy": {"effective_coordination_number": 5.27, "oxygen_bond_angstrom": 2.257, "share_of_its_oxygens_on_Si": 0.46, "share_of_its_oxygens_on_Hf": 0.57}}, "Si_O_Si_bridges": 43, "oxygens_on_one_Si": 10, "O_O_bonds": 0}, "structure_from_the_learned_potentials": {"cell_angstrom": [10.5, 10.5, 29.0], "elements": "Si Si Si O O Si O Si O O O O O Si O Si O Si O O O Si O O Si O O O O O Si Si Si O Si Si O Si O O O O Si O Si O O O O O Si Si O O O Si Si O O O Si O O Si O O O O O O O O O O Hf O Hf Hf Hf O O Hf O O O O O O Hf Hf O Hf Hf O O Hf Hf O O Hf Hf Hf O O O Hf O Hf O Hf Hf O O O O O Hf O O Hf O O O O O O O O O O Hf O O O O O Hf O O Hf O O O Hf Dy O O Dy O O O Dy B O O Dy O O O Dy O O B Dy", "tags": "01111111100001010101110111110010001100111110011111000000000100001001011121112222112112211221212212122121211122121112112211112121121122212122222111111111111111111111", "positions_angstrom": [[6.223, 4.49, 6.462], [6.121, 4.305, 9.58], [8.48, 2.453, 10.273], [2.686, 2.466, 11.144], [9.156, 7.405, 13.043], [1.167, 5.825, 10.576], [0.977, 5.058, 9.131], [9.137, 6.882, 14.584], [10.28, 5.755, 11.345], [4.187, 0.811, 5.812], [7.568, 8.087, 5.913], [6.368, 3.982, 7.99], [7.666, 4.291, 5.714], [5.511, 7.378, 12.67], [9.73, 7.758, 7.394], [3.166, 0.906, 11.33], [4.166, 2.169, 8.006], [7.548, 0.447, 12.033], [9.373, 4.705, 7.649], [7.032, 10.394, 10.593], [3.617, 0.826, 12.847], [3.802, 5.485, 13.971], [4.89, 8.663, 6.267], [10.316, 7.582, 15.409], [9.004, 8.461, 11.836], [6.643, 5.802, 9.88], [8.089, 7.718, 10.687], [6.329, 0.938, 12.85], [3.679, 10.112, 8.105], [10.27, 10.38, 7.122], [7.496, 0.161, 9.088], [9.988, 9.17, 8.136], [6.169, 7.696, 6.722], [6.127, 0.39, 8.287], [6.643, 7.426, 9.938], [3.459, 3.882, 11.416], [9.416, 6.224, 5.365], [9.2, 7.764, 5.86], [9.76, 3.377, 10.039], [2.382, 5.037, 11.305], [4.03, 6.673, 12.875], [10.37, 8.974, 11.166], [1.279, 8.882, 10.355], [8.571, 9.499, 8.813], [10.389, 3.931, 8.661], [5.552, 7.88, 11.068], [8.304, 1.561, 8.959], [7.221, 3.472, 10.488], [1.799, 7.36, 10.502], [8.379, 9.711, 12.654], [9.216, 4.729, 6.018], [3.746, 9.859, 6.485], [6.428, 7.874, 8.346], [5.076, 3.48, 5.857], [2.205, 9.547, 5.945], [0.645, 10.102, 5.789], [0.906, 2.618, 6.119], [0.977, 9.071, 8.756], [0.717, 1.18, 5.317], [4.696, 4.044, 10.327], [3.995, 2.358, 6.386], [5.842, 6.102, 6.424], [2.51, 2.918, 5.994], [4.596, 0.791, 8.768], [4.448, 0.821, 10.337], [0.59, 2.769, 7.739], [10.373, 3.712, 5.443], [2.189, 10.122, 10.947], [10.183, 8.895, 5.094], [6.673, 6.274, 12.88], [5.482, 8.532, 13.818], [4.006, 4.032, 13.022], [9.808, 4.573, 22.084], [3.845, 8.467, 16.124], [7.226, 2.434, 17.135], [5.866, 5.982, 17.771], [1.059, 0.438, 22.377], [6.308, 8.346, 23.474], [2.804, 3.1, 23.476], [6.308, 9.82, 22.085], [1.718, 8.243, 17.095], [10.052, 7.553, 19.777], [6.308, 1.848, 21.891], [1.221, 0.495, 20.27], [2.868, 5.762, 17.938], [4.556, 1.803, 23.849], [1.058, 1.808, 23.849], [4.509, 0.525, 20.277], [5.901, 1.976, 19.808], [9.808, 3.102, 23.476], [2.809, 9.823, 22.091], [8.89, 4.612, 18.723], [6.305, 3.099, 23.476], [3.134, 10.059, 17.772], [1.058, 7.056, 23.85], [9.811, 8.351, 23.478], [2.922, 9.821, 19.804], [2.808, 1.85, 21.891], [4.249, 0.838, 15.477], [4.558, 0.436, 22.376], [4.556, 5.685, 22.37], [7.089, 4.905, 15.141], [6.311, 7.097, 21.887], [4.601, 5.787, 20.265], [8.054, 1.804, 23.848], [2.784, 6.646, 19.796], [2.961, 3.244, 16.541], [10.183, 1.247, 19.305], [8.059, 7.053, 23.843], [1.057, 5.69, 22.374], [6.193, 7.006, 19.605], [1.054, 4.25, 23.903], [4.11, 8.219, 19.692], [9.969, 6.296, 18.15], [9.804, 9.38, 18.585], [4.556, 4.244, 23.897], [7.76, 9.752, 18.653], [4.69, 3.182, 18.839], [9.814, 1.852, 21.893], [2.809, 8.349, 23.476], [0.949, 5.925, 20.298], [7.222, 1.166, 15.444], [8.282, 4.175, 16.765], [8.2, 0.642, 20.103], [8.056, 4.246, 23.899], [7.94, 5.714, 20.117], [9.81, 9.823, 22.09], [8.012, 8.207, 19.927], [1.689, 0.039, 15.281], [6.307, 4.57, 22.084], [4.358, 4.46, 17.403], [1.478, 8.339, 19.81], [4.559, 7.051, 23.843], [2.807, 7.1, 21.889], [9.819, 7.102, 21.89], [7.718, 6.921, 15.391], [8.057, 5.685, 22.372], [5.022, 5.596, 15.109], [2.805, 4.572, 22.088], [8.058, 0.435, 22.376], [4.56, 9.493, 23.901], [8.057, 9.495, 23.902], [1.06, 9.498, 23.906], [2.605, 1.293, 16.586], [8.386, 5.147, 12.174], [2.421, 5.621, 14.748], [8.64, 1.636, 11.644], [1.239, 6.15, 16.468], [9.144, 5.268, 14.315], [0.86, 1.033, 17.644], [8.776, 0.94, 17.175], [5.359, 2.206, 14.119], [2.917, 8.881, 17.01], [7.402, 3.164, 19.031], [6.22, 8.533, 18.224], [5.95, 7.854, 16.202], [10.158, 3.193, 19.107], [7.074, 3.716, 13.647], [5.82, 3.432, 16.127], [0.04, 9.645, 16.506], [6.337, 0.881, 18.198], [7.918, 9.46, 16.328], [7.931, 0.301, 16.176], [3.572, 9.717, 14.244]]}, "structure_after_r2SCAN": {"cell_angstrom": [10.5, 10.5, 29.0], "elements": "Si Si Si O O Si O Si O O O O O Si O Si O Si O O O Si O O Si O O O O O Si Si Si O Si Si O Si O O O O Si O Si O O O O O Si Si O O O Si Si O O O Si O O Si O O O O O O O O O O Hf O Hf Hf Hf O O Hf O O O O O O Hf Hf O Hf Hf O O Hf Hf O O Hf Hf Hf O O O Hf O Hf O Hf Hf O O O O O Hf O O Hf O O O O O O O O O O Hf O O O O O Hf O O Hf O O O Hf Dy O O Dy O O O Dy B O O Dy O O O Dy O O B Dy", "tags": "01111111100001010101110111110010001100111110011111000000000100001001011121112222112112211221212212122121211122121112112211112121121122212122222111111111111111111111", "positions_angstrom": [[6.223, 4.49, 6.462], [6.116, 4.288, 9.57], [8.462, 2.415, 10.249], [2.662, 2.414, 11.076], [9.114, 7.317, 13.022], [1.189, 5.794, 10.571], [1.0, 5.027, 9.12], [9.188, 6.674, 14.51], [10.295, 5.749, 11.314], [4.187, 0.811, 5.812], [7.568, 8.087, 5.913], [6.368, 3.982, 7.99], [7.666, 4.291, 5.714], [5.577, 7.227, 12.589], [9.73, 7.758, 7.394], [3.158, 0.867, 11.324], [4.166, 2.169, 8.006], [7.541, 0.397, 12.017], [9.373, 4.705, 7.649], [7.031, 10.368, 10.569], [3.582, 0.796, 12.846], [3.9, 5.305, 13.915], [4.89, 8.663, 6.267], [10.376, 7.345, 15.33], [9.006, 8.384, 11.821], [6.679, 5.767, 9.829], [8.097, 7.71, 10.639], [6.278, 0.853, 12.784], [3.679, 10.112, 8.105], [10.27, 10.38, 7.122], [7.494, 0.152, 9.075], [9.988, 9.17, 8.136], [6.169, 7.696, 6.722], [6.127, 0.39, 8.287], [6.659, 7.386, 9.916], [3.457, 3.816, 11.363], [9.416, 6.224, 5.365], [9.2, 7.764, 5.86], [9.724, 3.379, 10.03], [2.392, 4.985, 11.296], [4.097, 6.551, 12.869], [10.398, 8.888, 11.182], [1.292, 8.834, 10.347], [8.571, 9.499, 8.813], [10.389, 3.931, 8.661], [5.536, 7.813, 11.018], [8.314, 1.544, 8.925], [7.185, 3.409, 10.464], [1.835, 7.318, 10.458], [8.395, 9.663, 12.608], [9.216, 4.729, 6.018], [3.746, 9.859, 6.485], [6.428, 7.874, 8.346], [5.076, 3.48, 5.857], [2.205, 9.547, 5.945], [0.645, 10.102, 5.789], [0.906, 2.618, 6.119], [0.977, 9.071, 8.756], [0.717, 1.18, 5.317], [4.672, 4.028, 10.26], [3.995, 2.358, 6.386], [5.842, 6.102, 6.424], [2.51, 2.918, 5.994], [4.596, 0.791, 8.768], [4.451, 0.795, 10.338], [0.59, 2.769, 7.739], [10.373, 3.712, 5.443], [2.204, 10.069, 10.936], [10.183, 8.895, 5.094], [6.715, 6.108, 12.675], [5.65, 8.357, 13.747], [4.069, 3.895, 12.929], [9.985, 4.053, 21.916], [3.895, 8.15, 15.905], [7.442, 2.021, 16.982], [6.067, 5.562, 17.607], [1.236, -0.082, 22.209], [6.485, 7.827, 23.306], [2.981, 2.58, 23.308], [6.485, 9.301, 21.917], [1.804, 7.942, 16.954], [10.213, 7.106, 19.636], [6.485, 1.328, 21.723], [1.402, -0.009, 20.124], [2.997, 5.386, 17.751], [4.733, 1.284, 23.681], [1.235, 1.289, 23.681], [4.702, 0.024, 20.109], [6.032, 1.531, 19.649], [9.985, 2.582, 23.308], [2.986, 9.304, 21.922], [9.065, 4.17, 18.615], [6.482, 2.579, 23.308], [3.277, 9.69, 17.638], [1.235, 6.537, 23.682], [9.988, 7.831, 23.31], [3.103, 9.344, 19.652], [2.985, 1.331, 21.723], [4.409, 0.511, 15.412], [4.735, -0.083, 22.208], [4.733, 5.165, 22.202], [7.239, 4.606, 15.18], [6.488, 6.577, 21.719], [4.762, 5.283, 20.063], [8.231, 1.284, 23.679], [2.929, 6.166, 19.648], [3.208, 2.899, 16.31], [10.342, 0.792, 19.26], [8.236, 6.534, 23.675], [1.234, 5.17, 22.205], [6.339, 6.571, 19.454], [1.231, 3.731, 23.735], [4.271, 7.73, 19.55], [10.108, 5.879, 18.002], [9.96, 9.004, 18.445], [4.733, 3.725, 23.729], [7.907, 9.314, 18.487], [4.719, 2.683, 18.733], [9.991, 1.333, 21.725], [2.986, 7.829, 23.308], [1.1, 5.426, 20.121], [7.269, 0.785, 15.281], [8.521, 3.746, 16.637], [8.356, 0.188, 19.945], [8.233, 3.726, 23.731], [8.126, 5.265, 19.986], [9.987, 9.303, 21.921], [8.181, 7.753, 19.742], [1.859, -0.252, 15.19], [6.484, 4.051, 21.916], [4.513, 4.062, 17.361], [1.639, 7.856, 19.651], [4.736, 6.532, 23.675], [2.984, 6.58, 21.721], [9.996, 6.583, 21.722], [7.782, 6.615, 15.331], [8.234, 5.166, 22.204], [5.136, 5.321, 15.024], [2.982, 4.053, 21.92], [8.235, -0.085, 22.208], [4.737, 8.974, 23.733], [8.234, 8.975, 23.734], [1.237, 8.979, 23.738], [2.755, 0.971, 16.507], [8.418, 4.979, 12.123], [2.494, 5.376, 14.641], [8.623, 1.605, 11.624], [1.319, 5.885, 16.346], [9.246, 5.071, 14.197], [1.012, 0.695, 17.559], [8.944, 0.521, 16.888], [5.306, 2.082, 14.108], [3.003, 8.562, 16.826], [7.502, 2.775, 18.874], [6.323, 8.133, 18.128], [5.998, 7.56, 16.086], [10.282, 2.735, 19.034], [7.131, 3.537, 13.617], [5.995, 3.106, 16.102], [0.162, 9.4, 16.377], [6.526, 0.48, 18.039], [7.921, 9.07, 16.199], [7.988, -0.1, 15.972], [3.734, 9.515, 14.093]]}, "notes_on_the_results": {"known_limit": "Where our DFT code holds a lanthanide's 4f shell in the core, it uses pslibrary's PAW files with an added f projector. That projector was set by agreement with VASP, so a repeat in VASP isn't wholly independent. "}, "run_times": ["melt and quench of 2 cells with the learned potential PET-MAD, 64 runs (164 atoms): 3,274 to 5,510 s each on 4 vCPUs (AMD EPYC).", "r²SCAN relaxation in our DFT code, 128 runs (164 atoms): 138 to 979 s each on 16 vCPUs (AMD EPYC, Intel Xeon).", "HSE06 single point in our DFT code, 4 runs (164 atoms): 504 to 807 s each on 16 vCPUs (AMD EPYC)."]}